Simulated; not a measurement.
{"formula": "Cs3Ta(O2)4", "space_group": "I-42m", "property": "lattice thermal conductivity", "of": {"temperature_K": 300}, "method": {"name": "the phonons' Boltzmann equation with three-phonon, four-phonon and isotope scattering, and wave-like tunnelling between branches, on forces from r²SCAN", "program": "The DFT code, phono3py 4.13 and FourPhonon 1.3, with our own scripts for the force constants", "known_error": "In our test of r²SCAN near 300 K on 7 crystals with such strongly damped phonons, it was typically a factor of 1.4 from the measured value, and mostly too low."}, "notes": ["The crystal is taken as perfectly ordered, and any mixing of its elements on one kind of site, as in a solid solution, would usually lower the conductivity, and greatly if their masses differ widely.", "The conductivity is a mean over directions, for the perfect lattice as it is at 0 K, whether or not that survives to this temperature.", "The force constants were fitted to the forces in 118 randomly displaced supercells, with Born charges found by perturbation theory with r²SCAN.", "The strongest bonds set the cubic forces' share, which says little of a loosely held atom.", "The carriers' medians are weighted by the heat that each mode carries, and that of the free path needn't be the product of the other two. These medians follow whichever modes still carry the heat, so more scattering can raise them.", "Branches are counted from the lowest at each wavevector.", "The phonons' mesh has 686 wavevectors, and a listed mode's share of the heat is that of all its equivalent wavevectors together. The modes nearest Γ also stand for the longer waves that the mesh misses, so their shares, and those of the lowest frequencies, depend on the mesh. The four-phonon rates are sampled at random, so the lifetime and share of a mode that is scattered mostly that way can be far off.", "Tunnelling between branches is in the conductivity, and is left out of the shares of the heat and of the medians.", "An element's sites are numbered in the order in which the structure lists them.", "Wavevectors q are in the reciprocal axes of the conventional cell.", "The values leave out spin–orbit coupling.", "The remaining notes are on the crystal's structure and ground state.", "In a wide-gap oxide of Ti, V, Nb, Ta, Mo or W, the gap in r²SCAN is typically 0 to 15% below the measured edge of absorption, by our tests."], "caution": "Some of these results are doubtful; see the notes after them.", "structure": {"cell": {"a": 7.435, "c": 8.292}, "sites": [["Cs", "2a", 0, 0, 0], ["Cs", "4d", 0, 0.5, 0.25], ["Ta", "2b", 0, 0, 0.5], ["O", "8i", 0.1294, 0.1294, 0.3227], ["O", "8i", 0.1953, 0.1953, 0.4821]], "relaxed_in": "r²SCAN", "starting_structure": "a calculated one from the Materials Project"}, "values": {"conductivity_W_per_m_K": 0.72, "conductivity_by_axis_W_per_m_K": {"a": 0.71, "b": 0.71, "c": 0.75}, "isotopically_pure_conductivity_W_per_m_K": 0.72, "conductivity_in_100_nm_grains_W_per_m_K": 0.66, "conductivity_by_axis_within_one_100_nm_grain_W_per_m_K": {"a": 0.64, "b": 0.64, "c": 0.69}, "frequency_below_which_heat_is_carried_in_100_nm_grains_cm-1": {"50%": 33, "90%": 85}, "percent_of_heat_by_the_lowest_three_branches_in_100_nm_grains": 64, "lattice_thermal_diffusivity_mm2_per_s": 0.41, "isochoric_heat_capacity_MJ_per_m3_K": 1.75, "heat_carriers": {"median_free_path_nm": 5.6, "median_speed_km_per_s": 1.4, "median_lifetime_ps": 4.0, "percent_of_heat_capacity_that_carries_half_the_heat": 1.2}, "frequency_below_which_heat_is_carried_cm-1": {"50%": 31, "90%": 81}, "percent_of_heat_by_frequency_cm-1": {"0 to 50": 76, "50 to 100": 17, "100 to 150": 1, "150 to 200": 0, "200 to 250": 1, "250 to 300": 1, "over 300": 4}, "percent_of_heat_by_branch": {"1": 17, "2": 26, "3": 25, "4": 6, "5": 4, "6": 4, "7 to 36": 18}, "modes_that_carry_the_most_heat": [{"branch": 3, "at": "q = (1/7, 0, 1/7)", "equivalent_wavevectors": 8, "frequency_cm-1": 26, "speed_km_per_s": 3.1, "lifetime_ps": 11, "percent_of_heat": 6.5}, {"branch": 3, "at": "q = (1/7, 0, 0)", "equivalent_wavevectors": 4, "frequency_cm-1": 23, "speed_km_per_s": 3.4, "lifetime_ps": 9.9, "percent_of_heat": 4.6}, {"branch": 2, "at": "q = (1/7, 1/7, 1/7)", "equivalent_wavevectors": 8, "frequency_cm-1": 20, "speed_km_per_s": 1.9, "lifetime_ps": 14, "percent_of_heat": 3.0}, {"branch": 3, "at": "q = (1/7, 1/7, 1/7)", "equivalent_wavevectors": 8, "frequency_cm-1": 31, "speed_km_per_s": 2.7, "lifetime_ps": 6.5, "percent_of_heat": 2.7}, {"branch": 2, "at": "q = (1/7, 1/7, 0)", "equivalent_wavevectors": 4, "frequency_cm-1": 18, "speed_km_per_s": 2.0, "lifetime_ps": 20, "percent_of_heat": 2.6}, {"branch": 2, "at": "q = (1/7, 0, 1/7)", "equivalent_wavevectors": 8, "frequency_cm-1": 16, "speed_km_per_s": 1.8, "lifetime_ps": 12, "percent_of_heat": 2.5}, {"branch": 3, "at": "q = (0, 0, 1/7)", "equivalent_wavevectors": 2, "frequency_cm-1": 17, "speed_km_per_s": 2.8, "lifetime_ps": 16, "percent_of_heat": 2.2}, {"branch": 2, "at": "q = (2/7, 1/7, 1/7)", "equivalent_wavevectors": 16, "frequency_cm-1": 26, "speed_km_per_s": 1.9, "lifetime_ps": 5.2, "percent_of_heat": 1.9}], "heat_capacity_weighted_anharmonic_linewidth_percent_of_frequency": 6.8, "that_linewidth_without_four_phonon_scattering_percent": 3.6, "cubic_forces_at_classical_thermal_displacements_percent_of_harmonic": 20, "four_phonon_percent_of_heat_carrying_phonons_scattering": 21, "tunnelling_percent_of_conductivity": 29}, "ground_state": {"method": "r²SCAN", "program": "dft", "energy_above_hull_meV_per_atom": 102, "magnetic_order": "none"}, "notes_on_the_results": {"notes": ["The conductivity would be 23% higher without four-phonon scattering, and unchanged in the relaxation-time approximation.", "Our own correction for the longest sound waves, which phono3py's mesh samples poorly, gives 9% of the conductivity.", "The grains' walls are taken to scatter every phonon. The conductivity in grains includes 0.21 W/(m K) of tunnelling, which was calculated again with the walls' scattering added to the modes' widths. The values by axis within one grain include tunnelling.", "Tunnelling isn't calculated again for the mean values without four-phonon scattering and with one isotope of each element, but is held at 0.21 W/(m K).", "By the fitted force constants, the lowest optical mode at Γ is 40 cm⁻¹, moving the atoms mostly along c, with 75% of its kinetic energy on Cs (62% on Cs2 and 13% on Cs1), 14% on Ta and 11% on O; and the lowest mode of the waves that double the cell, at the zone-boundary point q = (0, 0, 1), is 23 cm⁻¹, moving the atoms mostly along c, with 96% of its kinetic energy on Cs (96% on Cs2). Under 40 cm⁻¹ the fit can be off by tens of cm⁻¹, and can hide a weak instability. A mode can be low because its atoms are heavy, so these shares needn't show which atom is held most loosely.", "At 300 K its phonons are strongly damped. Heat then also shifts their frequencies, which is left out, and can change the value by a third or more.", "A separate calculation of its harmonic spectrum, by frozen waves, found no imaginary mode at its own wavevectors."]}, "run_times": {"this_property": ["Drawing of randomly displaced supercells: 3 s on 4 vCPUs (Intel Xeon).", "r²SCAN single point, 121 runs: from 7 s (36 atoms, 4 k-points) to 71 s (60 atoms, 4 k-points) on 4 vCPUs, summing to 38 min.", "r²SCAN single point (36 atoms, 12 k-points): 8 s on 16 vCPUs (AMD EPYC).", "r²SCAN DFPT permittivity and Born charges with their ground state (12 atoms, 45 k-points, further k-points of its own for the field's response): 7 s on 16 vCPUs (AMD EPYC).", "phono3py and FourPhonon, phonon Boltzmann transport with three-phonon scattering and randomly sampled four-phonon processes, after a fit of force constants to given forces (12 atoms, 686 three-phonon q-points): 3.2 min on 16 vCPUs (AMD EPYC).", "Together these used 3.4 vCPU-hours."]}}